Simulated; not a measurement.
{"material": "amorphous In₅₇Ga₃₃Si₁₀ oxide", "nominal_atomic_percent": {"Ga": 12.94, "In": 22.35, "O": 60.78, "Si": 3.92}, "how_its_cells_were_made": "The learned potential PET-MAD-S 1.6 cooled 6 melts of about 101 atoms (starting temperature 3300 to 3500 K) at 73 to 77 K/ps, with its pressure corrected to DFT's, to 45% of their starting temperature, and then to 300 K in a few ps. VASP, in r²SCAN+rVV10 without spin, then relaxed each glass's atoms and volume at 0 K. Springs kept the hot anions from pairing. So fast a quench leaves more disorder than a real glass has, and the composition may really crystallise or unmix.", "cell": "Number 5 of 6. One cell's values scatter about the glass's.", "atoms_in_the_cell": {"Ga": 13, "In": 23, "O": 62, "Si": 4}, "structure": {"method": "A learned potential's quench, last relaxed in r²SCAN+rVV10 by our DFT code.", "cubic_cell_side_angstrom": 10.928, "positions_angstrom": {"Ga": [[5.87, 4.93, 4.89], [0.09, 5.11, 5.1], [1.67, 8.73, 3.16], [2.6, 8.44, 5.96], [5.96, 7.14, 8.94], [4.4, 7.07, 3.51], [7.95, 0.67, 1.5], [9.32, 2.8, 6.14], [1.17, 7.26, 8.53], [10.81, 0.21, 4.01], [8.37, 6.53, 0.2], [2.24, 3.68, 1.27], [5.0, 10.42, 0.45]], "In": [[7.58, 3.25, 10.52], [5.27, 2.16, 2.68], [10.08, 8.22, 5.53], [3.68, 9.2, 8.98], [7.63, 7.58, 3.09], [7.06, 10.81, 8.93], [1.01, 0.3, 7.08], [10.26, 1.35, 10.01], [3.77, 5.47, 6.74], [2.58, 2.85, 4.66], [9.11, 5.68, 8.15], [4.32, 0.68, 6.43], [3.38, 7.09, 0.51], [1.39, 3.26, 7.79], [6.67, 2.85, 7.42], [0.07, 4.79, 10.69], [2.16, 0.7, 2.28], [7.68, 0.09, 4.79], [9.98, 2.84, 2.75], [6.17, 8.21, 6.03], [4.31, 4.22, 9.93], [10.22, 9.15, 0.98], [4.73, 10.1, 3.66]], "O": [[9.79, 3.74, 4.6], [0.43, 10.09, 2.57], [8.34, 2.52, 1.4], [8.49, 9.56, 8.13], [0.66, 5.45, 3.38], [7.75, 6.94, 9.34], [5.79, 10.29, 5.52], [5.29, 3.82, 6.2], [4.65, 5.84, 2.01], [9.47, 0.11, 0.6], [3.09, 4.3, 8.27], [1.21, 8.06, 4.83], [8.41, 4.03, 7.17], [7.23, 5.78, 1.53], [0.22, 5.76, 8.82], [6.75, 6.5, 4.69], [0.12, 3.13, 9.48], [2.65, 10.26, 3.84], [5.66, 1.07, 7.92], [10.88, 8.41, 7.59], [2.26, 5.23, 0.32], [8.25, 1.67, 9.27], [6.17, 3.83, 9.16], [10.8, 10.66, 8.81], [3.14, 2.89, 2.62], [1.52, 0.66, 0.32], [4.4, 1.52, 4.47], [4.64, 8.74, 10.9], [8.87, 4.87, 10.19], [2.5, 1.69, 6.35], [0.89, 1.74, 3.67], [10.67, 10.34, 5.61], [8.09, 8.93, 5.02], [4.74, 6.25, 10.01], [2.55, 7.14, 7.27], [5.73, 8.4, 2.98], [6.67, 0.51, 2.89], [4.19, 8.23, 5.08], [6.67, 0.15, 0.12], [4.24, 0.38, 1.86], [1.63, 4.35, 5.84], [9.94, 5.84, 1.29], [9.67, 7.23, 3.58], [4.08, 5.56, 4.63], [3.87, 0.18, 9.99], [10.16, 8.35, 10.01], [3.13, 7.9, 2.43], [2.84, 9.95, 7.09], [0.44, 3.28, 1.3], [6.2, 4.02, 3.28], [10.81, 2.1, 6.86], [5.61, 6.54, 7.21], [10.05, 6.21, 6.23], [9.19, 0.85, 3.42], [8.38, 8.16, 1.21], [5.64, 3.61, 0.88], [0.66, 7.69, 1.83], [7.85, 1.71, 5.99], [1.97, 1.37, 8.74], [3.14, 2.65, 10.81], [5.69, 8.97, 8.32], [2.17, 8.05, 9.85]], "Si": [[5.94, 4.89, 1.88], [9.97, 9.26, 8.69], [10.71, 6.51, 2.54], [2.62, 1.22, 10.18]]}}, "density": {"method": "The volume that VASP's r²SCAN+rVV10 gave after the learned potential's quench.", "known_error": "It was 4% from the measured density (root mean square) in 45 oxide glasses and dense films.", "g_per_cm3": 5.92}, "thermal_conductivity": {"method": "Calculated by the harmonic theory of Allen and Feldman, in r²SCAN+rVV10 without spin, by our plane-wave PAW DFT code. That relaxed the cell's atoms again at its volume, to 0.003 eV/Å, and found its force constants by perturbation theory, at 500 eV and Γ. They were interpolated to 4×4×4 wavevectors, with the long-ranged forces of the Born charges. A mode's diffusivity sums its couplings to the others by the heat flux, and we gave that sum's delta function a Gaussian's standard deviation of 1 meV, which is four spacings of the lower half of the modes. The modes have Bose–Einstein statistics, and the structure is frozen at every temperature. Anharmonicity, the long free paths of sound waves, any electrons' heat and a film's interfaces are left out.", "known_error": "It usually reads low, and it failed its check on films. For about 55 bulk oxide glasses at room temperature, it gave a median 0.8 of the measured value, and 0.65 to 1.1 for eight in ten. About a quarter of those were measured as diffusivities, which we multiplied by our own heat capacities. For 19 oxide and nitride films the median was 0.8 too, but that range was 0.5 to 1.6, and it predicted the changes between one laboratory's films no better than assuming none. In–Zn and In–Ga–Zn oxides read 0.45 to 0.75, and no oxide of Hf or Zr could be checked. Other temperatures are nearly unchecked, and the cold values can be much lower still, as Si₃N₄'s was at 100 K.", "at_300_k_w_per_m_k": 0.72, "along_x_y_and_z_at_300_k_w_per_m_k": [0.703, 0.693, 0.766], "by_temperature_w_per_m_k": {"100 K": 0.429, "150 K": 0.551, "200 K": 0.63, "250 K": 0.684, "300 K": 0.72, "400 K": 0.765, "500 K": 0.789, "600 K": 0.804}}, "dielectric_response": {"method": "Perturbation theory in r²SCAN+rVV10 by our DFT code, on a shifted 2×2×2 mesh, with the ions' part from the harmonic modes at Γ. One soft mode can dominate that part in a cell.", "known_error": "These weren't themselves checked against measurements. In 356 oxide cells both constants were a median 2% above those of a method in VASP, whose static constant erred by about 25% against measured oxides. That one was 1.6 to 1.8 times too high for five of nine films with much La or Zr, and only 0.4 to 0.6 of the four highest measured constants, those of Nb₂O₅, SrTa₂O₆, LaLuO₃ and a bismuth borate.", "electronic_dielectric_constant": 3.93, "static_dielectric_constant": 13.1, "mean_born_charges_e": {"Ga": 2.88, "In": 3.28, "O": -2.03, "Si": 3.2}}, "run_times": ["r²SCAN+rVV10 relaxation, perturbation theory with a field and Allen–Feldman sums in our DFT code (102 atoms): 587 s on 16 vCPUs (AMD EPYC)."]}